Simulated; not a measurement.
{"formula": "AgSc(SeO4)2", "space_group": "C2/m", "property": "infrared spectrum", "method": {"name": "r²SCAN, from the harmonic vibrations at Γ and the Born charges", "program": "dft", "known_error": "In our tests of r²SCAN on 200 measured infrared and Raman lines of 41 crystals, half of the frequencies were within 1.6% and nine in ten within 7%, soft ones worst, but no intensity was compared with a measurement."}, "notes": ["By symmetry, the optical modes are 9Ag + 6Bg, seen in Raman spectra alone; and 7Au + 11Bu, seen in infrared spectra alone.", "Only a few kinds of bond are examined in naming a mode's motion, so it may also stretch others.", "The lines are at their harmonic, transverse frequencies. Stability away from Γ wasn't calculated. Intensities are areas, averaged over directions and for a mole of the formula as it's written. A relative one has the largest as 100, and is null where symmetry forbids the line. Brackets give the direction of the field that is absorbed. Only the main shares of the kinetic energy are given.", "The remaining notes are on the crystal's structure and ground state.", "r²SCAN puts Cu's and Ag's filled d levels too high, so such a compound's gap is typically 0.8 to 1.5 eV too narrow, and can close."], "structure": {"cell": {"a": 8.59, "b": 5.611, "c": 7.308, "beta": 91.4}, "sites": [["Ag", "2a", 0, 0, 0], ["Sc", "2c", 0, 0, 0.5], ["Se", "4i", 0.3531, 0, 0.2694], ["O", "4i", 0.233, 0, 0.4414], ["O", "4i", 0.2693, 0, 0.0695], ["O", "8j", 0.0337, 0.2614, 0.7061]], "relaxed_in": "r²SCAN", "starting_structure": "a calculated one, made by putting other elements into a structure from the Materials Project or the Crystallography Open Database and relaxing it with the learned potential PET-OMat"}, "values": {"infrared_active_lines": 18, "strongest_line_cm-1": 786, "its_intensity_km_per_mol": 2011, "total_intensity_km_per_mol": 8041, "highest_polar_longitudinal_frequency_cm-1": 964, "lines": [{"frequency_cm-1": 38, "symmetry": "Au (∥ b)", "relative_intensity": 1, "raman_active": false, "kinetic_energy": "Ag 73%"}, {"frequency_cm-1": 85, "symmetry": "Bu (⊥ b)", "relative_intensity": 2, "raman_active": false, "kinetic_energy": "Ag 74%"}, {"frequency_cm-1": 88, "symmetry": "Bu (⊥ b)", "relative_intensity": 1, "raman_active": false, "kinetic_energy": "Ag 56%, O 28%"}, {"frequency_cm-1": 90, "symmetry": "Bg", "relative_intensity": null, "raman_active": true, "kinetic_energy": "O 93%", "motion": "turns SeO₄ groups"}, {"frequency_cm-1": 94, "symmetry": "Ag", "relative_intensity": null, "raman_active": true, "kinetic_energy": "O 53%, Se 47%", "motion": "shifts SeO₄ groups"}, {"frequency_cm-1": 97, "symmetry": "Au (∥ b)", "relative_intensity": 0, "raman_active": false, "kinetic_energy": "O 92%", "motion": "turns SeO₄ groups"}, {"frequency_cm-1": 141, "symmetry": "Bg", "relative_intensity": null, "raman_active": true, "kinetic_energy": "O 57%, Se 43%", "motion": "shifts SeO₄ groups"}, {"frequency_cm-1": 145, "symmetry": "Ag", "relative_intensity": null, "raman_active": true, "kinetic_energy": "Se 53%, O 47%", "motion": "shifts SeO₄ groups"}, {"frequency_cm-1": 158, "symmetry": "Au (∥ b)", "relative_intensity": 2, "raman_active": false, "kinetic_energy": "O 96%", "motion": "turns SeO₄ groups"}, {"frequency_cm-1": 182, "symmetry": "Bu (⊥ b)", "relative_intensity": 0, "raman_active": false, "kinetic_energy": "O 63%, Ag 18%", "motion": "turns SeO₄ groups"}, {"frequency_cm-1": 217, "symmetry": "Bg", "relative_intensity": null, "raman_active": true, "kinetic_energy": "O 98%", "motion": "turns SeO₄ groups"}, {"frequency_cm-1": 240, "symmetry": "Bu (⊥ b)", "relative_intensity": 27, "raman_active": false, "kinetic_energy": "Sc 66%, O 28%"}, {"frequency_cm-1": 245, "symmetry": "Au (∥ b)", "relative_intensity": 42, "raman_active": false, "kinetic_energy": "Sc 57%, O 43%"}, {"frequency_cm-1": 269, "symmetry": "Ag", "relative_intensity": null, "raman_active": true, "kinetic_energy": "O 79%, Se 21%", "motion": "turns SeO₄ groups"}, {"frequency_cm-1": 328, "symmetry": "Ag", "relative_intensity": null, "raman_active": true, "kinetic_energy": "O 100%", "motion": "bends SeO₄ groups"}, {"frequency_cm-1": 330, "symmetry": "Bu (⊥ b)", "relative_intensity": 8, "raman_active": false, "kinetic_energy": "O 90%", "motion": "bends SeO₄ groups"}, {"frequency_cm-1": 340, "symmetry": "Bu (⊥ b)", "relative_intensity": 15, "raman_active": false, "kinetic_energy": "Sc 44%, O 42%"}, {"frequency_cm-1": 344, "symmetry": "Au (∥ b)", "relative_intensity": 8, "raman_active": false, "kinetic_energy": "O 88%", "motion": "bends SeO₄ groups"}, {"frequency_cm-1": 365, "symmetry": "Bg", "relative_intensity": null, "raman_active": true, "kinetic_energy": "O 99%", "motion": "bends SeO₄ groups"}, {"frequency_cm-1": 381, "symmetry": "Bg", "relative_intensity": null, "raman_active": true, "kinetic_energy": "O 71%, Se 29%", "motion": "bends SeO₄ groups"}, {"frequency_cm-1": 384, "symmetry": "Bu (⊥ b)", "relative_intensity": 22, "raman_active": false, "kinetic_energy": "O 56%, Sc 27%, Se 16%", "motion": "bends SeO₄ groups"}, {"frequency_cm-1": 390, "symmetry": "Ag", "relative_intensity": null, "raman_active": true, "kinetic_energy": "O 76%, Se 24%", "motion": "bends SeO₄ groups"}, {"frequency_cm-1": 408, "symmetry": "Au (∥ b)", "relative_intensity": 0, "raman_active": false, "kinetic_energy": "O 58%, Se 23%, Sc 19%", "motion": "bends SeO₄ groups"}, {"frequency_cm-1": 465, "symmetry": "Bu (⊥ b)", "relative_intensity": 21, "raman_active": false, "kinetic_energy": "O 65%, Se 22%", "motion": "bends SeO₄ groups"}, {"frequency_cm-1": 477, "symmetry": "Ag", "relative_intensity": null, "raman_active": true, "kinetic_energy": "O 85%", "motion": "bends SeO₄ groups"}, {"frequency_cm-1": 786, "symmetry": "Au (∥ b)", "relative_intensity": 100, "raman_active": false, "kinetic_energy": "O 80%, Se 20%", "motion": "stretches Se–O antisymmetrically"}, {"frequency_cm-1": 796, "symmetry": "Bg", "relative_intensity": null, "raman_active": true, "kinetic_energy": "O 82%, Se 18%", "motion": "stretches Se–O antisymmetrically"}, {"frequency_cm-1": 812, "symmetry": "Bu (⊥ b)", "relative_intensity": 74, "raman_active": false, "kinetic_energy": "O 84%, Se 15%", "motion": "stretches Se–O antisymmetrically"}, {"frequency_cm-1": 824, "symmetry": "Ag", "relative_intensity": null, "raman_active": true, "kinetic_energy": "O 84%, Se 16%", "motion": "stretches Se–O antisymmetrically"}, {"frequency_cm-1": 868, "symmetry": "Bu (⊥ b)", "relative_intensity": 49, "raman_active": false, "kinetic_energy": "O 93%", "motion": "stretches Se–O"}, {"frequency_cm-1": 893, "symmetry": "Ag", "relative_intensity": null, "raman_active": true, "kinetic_energy": "O 98%", "motion": "stretches Se–O symmetrically"}, {"frequency_cm-1": 922, "symmetry": "Bu (⊥ b)", "relative_intensity": 28, "raman_active": false, "kinetic_energy": "O 82%, Se 17%", "motion": "stretches Se–O antisymmetrically"}, {"frequency_cm-1": 956, "symmetry": "Ag", "relative_intensity": null, "raman_active": true, "kinetic_energy": "O 78%, Se 22%", "motion": "stretches Se–O antisymmetrically"}]}, "ground_state": {"method": "r²SCAN", "program": "dft", "energy_above_hull_meV_per_atom": 12, "magnetic_order": "none"}, "notes_on_the_results": {"notes": ["The Born charges, as means over directions and each element's atoms, are 1.39 for Ag, 4.35 for Sc, 3.86 for Se and −1.68 for O. A line's dipole needn't follow from the mean Born charges, since their principal values run from −3.39 to −0.92 for O."]}, "run_times": {"this_property": ["r²SCAN DFPT Γ-point phonons, permittivity and Born charges with their ground state (12 atoms, 96 k-points, further k-points of its own for the field's response): 31 s on 16 vCPUs (AMD EPYC)."]}}